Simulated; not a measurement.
{"formula": "Nb6Ni7", "space_group": "R-3m", "property": "plasma frequency and Fermi velocity", "method": {"name": "r²SCAN", "program": "The DFT code and BoltzTraP2 26.3.1", "known_error": "In our tests on 28 metals, its plasma frequencies missed the measured ones by 13% in the median and were mostly too high, most of all in the magnets Fe and FeSn, at 1.7 and 2.6 times the measured."}, "notes": ["BoltzTraP2 interpolated the bands from 4743 irreducible k-points. The sums over the Fermi surface are at 300 K, without spin–orbit coupling. The plasma frequency is Drude's, unscreened. All electrons are taken to have one mean free path λ, which isn't calculated. Correlations that make electrons heavier are left out.", "These are the figures of the magnetic order that is given, and can change much with that order.", "The remaining notes are on the crystal's structure and ground state.", "r²SCAN can give a metal moments that are too large, or that the real one lacks, and can choose the wrong order."], "caution": "The crystal's structure or ground state is in some doubt; see the notes after the results.", "values": {"plasma_frequency_eV": 2.06, "rms_fermi_velocity_1e5_m_per_s": 1.71, "resistivity_times_mean_free_path_1e-16_ohm_m2": 21.8, "lowest_plasma_frequency_eV": 1.94, "highest_plasma_frequency_eV": 2.12, "resistivity_times_mean_free_path_along_best_axis_1e-16_ohm_m2": 21.0, "resistivity_times_mean_free_path_along_worst_axis_1e-16_ohm_m2": 23.7}, "structure": {"cell": {"a": 4.842, "c": 26.326}, "sites": [["Nb", "6c", 0, 0, 0.1686], ["Nb", "6c", 0, 0, 0.3446], ["Nb", "6c", 0, 0, 0.4506], ["Ni", "3a", 0, 0, 0], ["Ni", "18h", 0.1661, 0.8339, 0.9241]], "relaxed_in": "r²SCAN", "starting_structure": "a calculated one from the Materials Project"}, "ground_state": {"method": "r²SCAN", "program": "dft", "energy_above_hull_meV_per_atom": 17, "magnetic_order": "antiferromagnetic", "kind_of_order_is_decided_in_this_method": false}, "notes_on_the_results": {"notes": ["The plasma frequency is 2.12 eV in the ab plane and 1.94 along c, with a root mean square of 2.06. On their own k-mesh, these sums have 0.76 states per eV and atom at the Fermi level.", "The resistivity times λ is 21.0 × 10⁻¹⁶ Ω m² in the ab plane and 23.7 along c, with a harmonic mean of 21.8.", "The remaining notes are on the crystal's structure and ground state.", "The magnetic order is undecided, since the lowest states are too close to rank with confidence."]}, "run_times": {"this_property": ["r²SCAN single point with band energies, 46 runs (26 atoms, 256 k-points, spin-polarised): from 35 s (bands at 72 k-points) to 5.3 min (bands at 207 k-points) on 16 vCPUs, summing to 2.3 h.", "BoltzTraP2, band interpolation and Boltzmann transport, 5 runs (26 atoms, 38 bands): from 7 s (198 irreducible k-points) to 22 s (1,456 irreducible k-points) on 4 vCPUs (AMD EPYC), summing to 56 s.", "BoltzTraP2, band interpolation and Boltzmann transport (26 atoms, 38 bands, 4,743 irreducible k-points): 1.9 min on 32 vCPUs (AMD EPYC).", "Together these used 38 vCPU-hours."]}}